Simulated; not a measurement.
{"formula": "MnPd", "space_group": "P4/mmm", "property": "phonon-limited electrical resistivity", "method": {"name": "Harmonic phonons and their coupling to each spin's electrons by linear response in PBEsol, without spin–orbit coupling, and then the Boltzmann equation with the spins held in the ground state's order, whose result our own script scales to the converged plasma energies", "program": "dft", "known_error": "It leaves out magnons and disorder of the spins, and in our tests it gave 0.24 to 0.79 times the measured resistivities of seven magnets that are ordered at 300 K, and Fe's current a polarisation of 21%, against 77% measured in a film (arXiv:2412.20531)."}, "notes": ["The mesh of phonons stands for a supercell 11 Å wide.", "The resistivity that is given without an axis is the inverse of the conductivity's mean over directions, any mean free path is a mean too, and each plasma energy a root mean square.", "Magnons and disorder of the spins are left out. They add to the resistivity and mix the two spins' currents, the more so the nearer the ordering temperature is, which isn't calculated here.", "A magnet's phonons are interpolated plainly, with no correction from the mesh for the Fermi surface, which can put λ a fifth or more off.", "These numbers are for spins that are held in order, which can itself make directions differ. If the real crystal orders only below 300 K, or not at all, then at 300 K its current isn't polarised, and any disordered moments may scatter more than the phonons do.", "It's in PBEsol since the DFT code's linear response in r²SCAN doesn't take magnets.", "The remaining notes are on the crystal's structure and ground state.", "r²SCAN can give a metal moments that are too large, or that the real one lacks, and can choose the wrong order.", "r²SCAN's large moments on Mn made several metals' volumes over 5% too large in our tests."], "caution": "Some of these results are doubtful; see the notes after them.", "values": {"resistivity_300K_microohm_cm": 12, "resistivity_by_axis_300K_microohm_cm": {"a": 12, "c": 14}, "current_weighted_mean_free_path_300K_nm": 43, "size_of_the_currents_spin_polarisation_percent": 0, "carriers_by_spin": {"each": {"plasma_energy_eV": 1.7, "states_at_fermi_level_per_eV_per_atom": 0.085, "electron_phonon_coupling_lambda": 0.048, "transport_electron_phonon_coupling": 0.065}}}, "structure": {"cell": {"a": 2.847, "c": 3.626}, "sites": [["Mn", "1a", 0, 0, 0], ["Pd", "1d", 0.5, 0.5, 0.5]], "relaxed_in": "r²SCAN", "starting_structure": "a calculated one from the Materials Project"}, "measured": ["The measured Néel temperature is 780 K (quoted by Kumar et al., arXiv:2003.11569, 2020)."], "ground_state": {"method": "r²SCAN", "program": "dft", "energy_above_hull_meV_per_atom": 0, "magnetic_order": "antiferromagnetic"}, "notes_on_the_results": {"notes": ["The values aren't for the structure given, but for the one to which it relaxes again in PBEsol, where its volume is 5.8% smaller and its cell's proportions change by 5%. The moments within its atoms' spheres are 12% below the ground state's.", "The two spins conduct alike along every direction, so the current isn't polarised.", "Any mean free path isn't scaled to the converged plasma energies, and its convergence wasn't checked. With an eighth of the points on the mesh for the Fermi surface, the resistivity differs by up to 4%. For any spin that carries much of the current, the full mesh's density of states is within 3% of the converged one. The phonons' own mesh wasn't refined. The phonons were calculated directly at none of the wavevectors that would double the magnetic cell, so an instability there could be missed.", "The remaining notes are on the crystal's structure and ground state.", "The crystal's relaxation began in space group Pm-3m with 2 atoms in the primitive cell, and didn't keep that symmetry.", "Against the structure on which the magnetic orders were first compared, the lowest one's relaxation strains the crystal by up to 15.3%."]}, "run_times": {"this_property": ["PBEsol single point (4 atoms, 144 k-points, spin-polarised): 5 s on 4 vCPUs (AMD EPYC).", "PBEsol relaxation (4 atoms, 640 k-points, spin-polarised, 5 steps): 8 s on 4 vCPUs (AMD EPYC).", "PBEsol relaxation (4 atoms, 3,744 k-points, spin-polarised, 5 steps): 9 s on 16 vCPUs (AMD EPYC).", "PBEsol DFPT electron–phonon coupling with its ground state and Boltzmann resistivity (4 atoms, 9×9×9 k-mesh, 3×3×3 q-mesh, 22×22×22 fine k- and q-mesh, spin-polarised): 12 min on 60 vCPUs (Intel Xeon).", "Together these used 12 vCPU-hours."]}}